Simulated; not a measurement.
{"formula": "RaHfS3", "space_group": "Pm-3m", "property": "electric field gradients and quadrupole couplings", "method": {"name": "r²SCAN+rVV10", "program": "dft", "known_error": "In our tests on 74 crystals, 83 quadrupole couplings of various elements lay typically 10% from the measured ones, and within 25% four times in five, though small ones can be far off."}, "notes": ["The gradients are for atoms at rest. Vzz is the tensor's principal value of largest size. A coupling is the size of eQVzz/h, for the isotope's tabulated quadrupole moment Q (Stone, IAEA, INDC(NDS)-0833, 2021).", "Spin–orbit coupling is left out, which can move the gradients at and beside Hf. In our tests it moved some heavy elements' by next to nothing, and Bi's in Bi₂Se₃ by over half.", "The remaining notes are on the crystal's structure and ground state.", "Nearly all the compounds of Ra from which the hull is built are copies of like elements' compounds, so a missing competing phase is likelier than usual.", "With spin–orbit coupling a gap in r²SCAN+rVV10 is usually too narrow, so it needn't be nearer the real one than the gap without."], "caution": "The crystal's structure or ground state is in some doubt; see the notes after the results.", "values": {"sites": {"Ra": {"Vzz_1e21_V_per_m2": 0.0}, "Hf": {"Vzz_1e21_V_per_m2": 0.0}, "S": {"Vzz_1e21_V_per_m2": 1.93, "asymmetry": 0.0, "Vzz_axis": "along ⟨100⟩ (towards a neighbouring Hf)", "isotope": "33S", "quadrupole_coupling_size_MHz": 3.24, "highest_NQR_line_MHz": 1.62}}}, "structure": {"cell": {"a": 5.003}, "sites": [["Ra", "1a", 0, 0, 0], ["Hf", "1b", 0.5, 0.5, 0.5], ["S", "3c", 0, 0.5, 0.5]], "relaxed_in": "r²SCAN+rVV10", "starting_structure": "a calculated one, made by putting other elements into a structure from the Materials Project or the Crystallography Open Database, with its cell estimated from like compounds, by learned potentials and a fit to DFT's volumes"}, "ground_state": {"method": "r²SCAN+rVV10", "program": "dft", "energy_above_hull_meV_per_atom": 0, "magnetic_order": "none"}, "notes_on_the_results": {"notes": ["Among the atoms of S, Vzz lies along 3 different directions.", "By Löwdin's projections, S's p orbital along the axis of Vzz holds 1.53 electrons, and the two across it 1.61 each on average. These counts move charge from anions to cations, so they compare only between sites with like neighbours, and to about 0.03 electron. In our tests an imbalance of under 0.2 electron followed the gradient poorly.", "The remaining notes are on the crystal's structure and ground state.", "The crystal's relaxation began in space group Amm2 with 5 atoms in the primitive cell, and ended within 0.03 Å of the higher symmetry of space group Pm-3m.", "At its size, the gap in r²SCAN+rVV10 is typically 20 to 40% too narrow, by our tests, and can be under half the real one."]}, "run_times": {"this_property": ["r²SCAN+rVV10 single point with electric field gradients (5 atoms, 288 k-points): 18 s on 4 vCPUs (Intel Xeon).", "r²SCAN+rVV10 single point (5 atoms, 288 k-points): 17 s on 4 vCPUs (Intel Xeon).", "Together these used 2.3 vCPU-minutes."]}}